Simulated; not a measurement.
{"material": "amorphous B₅₁Ca₄₉ oxide", "family": "silicate glasses and oxynitrides", "design": {"base": "B", "second": "Ca", "second_percent": 49, "third": null, "third_percent": 0, "fourth": null, "fourth_percent": 0, "nitrogen": 0}, "nominal_atomic_percent": {"B": 22.62, "Ca": 21.73, "O": 55.65}, "method": "One cell of this glass, which learned potentials quenched from the melt and DFT then relaxed. One cell's values scatter about the glass's. Springs kept the hot anions from pairing. So fast a quench leaves more disorder than a real glass has, and the composition may really crystallise or unmix. VASP then calculated the cells in r²SCAN+rVV10 at one k-point, without spin. A cell counts as relaxed if no force is over 0.15 eV/Å. A learned potential proposes how the ions follow a strain or a field, and directions in which it slides are pinned. That can leave one cell's modulus a fifth too high. The moduli are Voigt's averages, an upper bound. Neighbours are counted within 1.32 times the cation's usual distance to its three nearest anions, and their means are over the cations. The mean bond length averages each kind of bond's median. The formation energy is from the elements' crystals and molecules, whose runs had their own cutoff and k-meshes, with no correction. The electrons' responses are plain r²SCAN's. The spectrum is of independent electrons on a finer mesh, with the empty bands raised by HSE06's shift. Tauc's line is fitted where α is 30,000 to 200,000 per cm, and no gap is given where it ends well below the cells' lowest transitions. The index is at 633 nm, from ε∞ in a finite field, with that spectrum's dispersion.", "check_against_measurements": {"summary": "Against measurements on dense films and bulk glasses of oxides and oxynitrides, this method's mean error, and its root-mean-square error in a change, were: density 1% low and 5% (45 cases); Young's modulus 18% low and 21% (29 cases); index 1% high and 3% (34 cases); dielectric constant κ 3% low and 37% (76 cases); Tauc gap 13% low and 23% (31 cases, and 1 with no value). Over amorphous materials of all sorts, they were 1% high and 2% for 50 bond lengths, and 1% high and 13% for 53 coordination numbers. No formation energy or thermal conductivity was compared.", "properties": {"density": {"bar": "met", "least_change_taken_as_resolved": "12%"}, "Young's modulus": {"bar": "missed, with an error in a change of 21% (23% among films), against a bar of 11% and 64% for predicting no change", "least_change_taken_as_resolved": "26%"}, "refractive index": {"bar": "missed, with an error in a change of 4.1% among films, against a bar of 3.5% and 19% for predicting no change", "least_change_taken_as_resolved": "7%"}, "dielectric constant κ": {"bar": "missed, with an error in a change of 37% (45% among films), against a bar of 15% and 90% for predicting no change", "least_change_taken_as_resolved": "57%"}, "Tauc gap": {"bar": "missed, with an error in a change of 23%, against a bar of 9% and 39% for predicting no change", "least_change_taken_as_resolved": "26%"}, "mean bond length": {"bar": "missed, with an error in a change of 2.7% among films, against a bar of 2% and 22% for predicting no change", "least_change_taken_as_resolved": "4%"}, "mean coordination number": {"bar": "missed, with an error in a change of 13% (15% among films), against a bar of 10% and 69% for predicting no change", "least_change_taken_as_resolved": "17%"}}}, "atoms_in_the_cell": {"B": 22, "Ca": 22, "O": 55}, "density_g_per_cm3": 2.756, "youngs_modulus_gpa": 61.015, "mean_coordination": 4.773, "mean_bond_length_angstrom": 2.062, "formation_energy_ev_per_atom": -3.016, "static_dielectric_constant": 9.491, "refractive_index": 1.67, "tauc_gap_ev": 6.389, "bulk_modulus_gpa": 67.696, "shear_modulus_gpa": 22.602, "electronic_dielectric_constant": 2.741, "hse06_gap_between_levels_at_gamma_ev": 5.906, "failures": [], "structure_from_the_learned_potential": {"cubic_cell_side_angstrom": 10.678, "positions_angstrom": {"B": [[9.886, 0.628, 7.646], [10.533, 0.327, 10.09], [2.385, 4.051, 10.371], [2.482, 2.506, 3.447], [10.434, 6.683, 3.722], [6.614, 1.225, 2.157], [9.04, 1.021, 2.411], [9.804, 3.35, 2.61], [5.381, 0.732, 8.571], [3.366, 3.958, 8.246], [9.434, 7.133, 6.144], [6.228, 8.106, 5.586], [8.05, 5.264, 9.752], [4.159, 0.479, 6.354], [3.539, 8.199, 1.491], [6.182, 3.476, 2.632], [6.222, 7.862, 1.756], [1.876, 8.442, 10.229], [9.976, 4.828, 6.924], [6.739, 7.397, 9.47], [3.138, 7.116, 5.685], [2.346, 8.702, 3.815]], "Ca": [[10.128, 3.34, 10.473], [2.263, 1.301, 8.374], [4.782, 10.119, 3.49], [9.485, 8.101, 0.338], [4.094, 2.153, 0.782], [4.913, 2.954, 5.3], [1.883, 4.414, 5.312], [8.538, 8.852, 3.774], [10.047, 1.93, 5.211], [4.814, 5.621, 0.177], [6.319, 9.898, 0.065], [7.524, 2.613, 7.784], [7.704, 9.602, 7.542], [4.627, 5.987, 3.491], [5.431, 5.916, 7.184], [1.132, 9.348, 6.6], [3.945, 8.883, 8.403], [8.215, 5.52, 2.085], [1.344, 5.823, 1.587], [1.03, 0.141, 2.422], [1.499, 6.363, 8.565], [7.788, 4.861, 5.23]], "O": [[2.774, 9.069, 2.535], [0.93, 6.099, 3.919], [3.302, 7.945, 4.518], [9.322, 3.695, 6.597], [2.76, 1.571, 2.468], [2.549, 7.564, 6.807], [1.713, 8.93, 8.955], [0.611, 4.951, 7.115], [8.854, 5.887, 10.644], [5.809, 8.295, 6.906], [1.232, 9.248, 4.301], [10.396, 10.216, 0.504], [5.196, 1.017, 7.197], [9.843, 2.068, 1.956], [9.516, 8.422, 6.472], [6.334, 3.994, 6.608], [6.557, 9.2, 4.807], [3.247, 3.319, 7.076], [5.449, 7.743, 9.704], [4.355, 0.477, 9.423], [1.016, 7.478, 10.674], [1.291, 2.413, 4.162], [9.455, 0.272, 3.439], [5.023, 8.617, 1.713], [7.395, 8.568, 1.737], [9.194, 6.064, 6.998], [3.029, 4.234, 0.848], [0.662, 1.422, 10.026], [6.19, 6.517, 1.787], [6.914, 5.991, 9.255], [3.678, 5.882, 5.568], [6.682, 0.637, 8.952], [4.242, 0.82, 5.07], [3.174, 10.431, 6.919], [3.402, 6.827, 1.669], [9.426, 6.777, 4.767], [6.299, 4.444, 3.57], [3.078, 8.756, 0.198], [3.046, 3.173, 9.435], [1.216, 4.628, 10.049], [7.736, 8.313, 9.452], [0.431, 0.823, 7.094], [6.396, 6.818, 5.125], [3.349, 3.554, 3.749], [5.867, 3.651, 1.334], [6.498, 2.179, 3.15], [8.77, 0.843, 6.887], [9.114, 3.55, 3.742], [7.852, 0.807, 1.721], [9.7, 0.079, 8.932], [9.912, 7.176, 2.547], [5.532, 0.637, 1.65], [8.192, 3.962, 9.429], [10.273, 4.333, 1.828], [3.694, 5.249, 8.575]]}}, "structure_relaxed_by_dft": {"cubic_cell_side_angstrom": 10.641, "positions_angstrom": {"B": [[9.85, 0.629, 7.642], [10.5, 0.324, 10.092], [2.362, 4.016, 10.329], [2.48, 2.487, 3.431], [10.459, 6.673, 3.71], [6.601, 1.209, 2.142], [9.013, 1.0, 2.396], [9.781, 3.348, 2.612], [5.377, 0.73, 8.552], [3.348, 3.914, 8.206], [9.381, 7.111, 6.126], [6.212, 8.092, 5.556], [8.014, 5.243, 9.731], [4.155, 0.486, 6.319], [3.525, 8.175, 1.463], [6.163, 3.453, 2.634], [6.192, 7.811, 1.767], [1.856, 8.477, 10.173], [9.916, 4.851, 6.909], [6.705, 7.374, 9.433], [3.146, 7.092, 5.672], [2.325, 8.646, 3.792]], "Ca": [[10.09, 3.314, 10.45], [2.256, 1.233, 8.383], [4.75, 10.083, 3.482], [9.444, 8.087, 0.326], [4.064, 2.124, 0.769], [4.908, 2.961, 5.285], [1.866, 4.398, 5.286], [8.52, 8.818, 3.783], [10.006, 1.908, 5.202], [4.806, 5.58, 0.161], [6.304, 9.863, 0.084], [7.501, 2.595, 7.778], [7.659, 9.586, 7.505], [4.56, 5.916, 3.448], [5.426, 5.903, 7.167], [1.123, 9.319, 6.561], [3.932, 8.862, 8.366], [8.203, 5.537, 2.108], [1.322, 5.832, 1.539], [1.032, 0.142, 2.434], [1.527, 6.352, 8.537], [7.766, 4.838, 5.218]], "O": [[2.741, 9.019, 2.509], [1.006, 6.099, 3.886], [3.304, 7.917, 4.499], [9.316, 3.679, 6.606], [2.766, 1.542, 2.463], [2.572, 7.555, 6.802], [1.691, 9.017, 8.916], [0.589, 5.067, 7.036], [8.809, 5.88, 10.628], [5.779, 8.269, 6.879], [1.205, 9.185, 4.284], [10.353, 10.178, 0.545], [5.202, 1.004, 7.172], [9.803, 2.063, 1.955], [9.451, 8.411, 6.43], [6.318, 3.985, 6.604], [6.528, 9.202, 4.788], [3.211, 3.282, 7.033], [5.413, 7.718, 9.673], [4.345, 0.455, 9.396], [1.006, 7.48, 10.581], [1.279, 2.389, 4.139], [9.422, 0.266, 3.443], [5.002, 8.581, 1.71], [7.38, 8.502, 1.752], [9.079, 6.053, 6.98], [2.991, 4.202, 0.853], [0.682, 1.412, 10.032], [6.151, 6.464, 1.781], [6.878, 5.967, 9.224], [3.682, 5.852, 5.555], [6.676, 0.646, 8.95], [4.241, 0.844, 5.037], [3.166, 10.397, 6.873], [3.383, 6.795, 1.615], [9.459, 6.719, 4.762], [6.261, 4.419, 3.58], [3.07, 8.755, 0.177], [3.032, 3.133, 9.399], [1.199, 4.602, 9.979], [7.701, 8.296, 9.413], [0.434, 0.815, 7.084], [6.421, 6.811, 5.09], [3.341, 3.545, 3.73], [5.835, 3.621, 1.331], [6.508, 2.16, 3.143], [8.735, 0.838, 6.869], [9.088, 3.556, 3.745], [7.831, 0.769, 1.7], [9.656, 0.098, 8.936], [9.922, 7.17, 2.537], [5.506, 0.631, 1.644], [8.167, 3.939, 9.413], [10.249, 4.332, 1.824], [3.685, 5.209, 8.538]]}}, "run_times": ["melt and quench on the learned potential PET-MAD-S 1.6 (with VASP's single points, to correct its pressure), 6 runs (97 to 99 atoms): 5,561 to 5,909 s each on 4 vCPUs (AMD EPYC).", "r²SCAN+rVV10 relaxation in VASP, 6 runs (97 to 99 atoms): 267 to 1,005 s each on 16 vCPUs (AMD EPYC).", "r²SCAN response to a field in VASP, 4 runs (97 to 99 atoms): 1,252 to 1,696 s each on 16 vCPUs (AMD EPYC).", "r²SCAN+rVV10 force constants in VASP, 4 runs (97 to 99 atoms): 440 to 664 s each on 16 vCPUs (AMD EPYC, Intel Xeon).", "r²SCAN+rVV10 elastic constants in VASP, with no result: 1,174 s on 16 vCPUs (AMD EPYC).", "HSE06 levels in VASP, 4 runs (97 to 99 atoms): 143 to 219 s each on 16 vCPUs (AMD EPYC).", "r²SCAN optical spectrum in VASP, 4 runs (97 to 99 atoms): 506 to 567 s each on 16 vCPUs (AMD EPYC).", "r²SCAN+rVV10 elastic constants in VASP, 5 runs (97 to 99 atoms): 674 to 1,887 s each on 16 vCPUs (AMD EPYC)."]}